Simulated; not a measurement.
{"formula": "Ba2Pd4Sn3Ge", "space_group": "P-4m2", "property": "Bader charges", "method": {"name": "r²SCAN, with Bader's analysis of the density", "program": "our DFT code", "known_error": "In our tests on over 100 crystals, our DFT code's and VASP's mean charges of an element differed by 0.01 e in the median, and by about 0.3 e at most, in perchlorates, where our DFT code's match a calculation with all the electrons."}, "notes": ["Sites are numbered by element in the order of the structure's list, and are given only where an element's atoms differ by 0.05 e or more.", "A Bader charge is not an oxidation state: in a salt it's usually smaller, and in an alloy it also counts how the atoms share the space.", "Our own script averages the atoms' charges, and gives any maximum of the density on a bond between two like atoms of a non-metal or metalloid to those atoms.", "Electrons between the atoms, as in an electride, count as an atom's unless the density has a maximum there.", "The values leave out spin–orbit coupling."], "values": {"mean_charges_e": {"Ba": 1.28, "Pd": -0.77, "Sn": 0.21, "Ge": -0.12}, "charges_of_unlike_sites_e": {"Pd1": -0.72, "Pd2": -0.72, "Pd3": -0.82}, "mean_basin_volumes_Å3": {"Ba": 25.9, "Pd": 23.4, "Sn": 23.7, "Ge": 21.4}}, "structure": {"cell": {"a": 4.711, "c": 10.723}, "sites": [["Ba", "2g", 0, 0.5, 0.2546], ["Pd", "1a", 0, 0, 0], ["Pd", "1b", 0.5, 0.5, 0], ["Pd", "2g", 0, 0.5, 0.6198], ["Sn", "1c", 0.5, 0.5, 0.5], ["Sn", "2g", 0, 0.5, 0.8798], ["Ge", "1d", 0, 0, 0.5]], "relaxed_in": "r²SCAN", "starting_structure": "a calculated one from the Alexandria database"}, "ground_state": {"method": "r²SCAN", "program": "our DFT code", "energy_above_hull_meV_per_atom": 34, "magnetic_order": "none"}, "run_times": {"this_property": ["Our DFT code, r²SCAN single point with Bader charges (10 atoms, 384 k-points): 52 s on 4 vCPUs (AMD EPYC)."]}}